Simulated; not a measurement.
{"formula": "Pb3Zn3WO6(PO4)2", "space_group": "P321", "property": "Bader charges", "method": {"name": "r²SCAN, with Bader's analysis of the density", "program": "our DFT code", "known_error": "In our tests on over 100 crystals, our DFT code's and VASP's mean charges of an element differed by 0.01 e in the median, and by about 0.3 e at most, in perchlorates, where our DFT code's match a calculation with all the electrons."}, "notes": ["Sites are numbered by element in the order of the structure's list, and are given only where an element's atoms differ by 0.05 e or more.", "A Bader charge is not an oxidation state: in a salt it's usually smaller, and in an alloy it also counts how the atoms share the space.", "Our own script averages the atoms' charges, and gives any maximum of the density on a bond between two like atoms of a non-metal or metalloid to those atoms.", "The values leave out spin–orbit coupling.", "The remaining notes are on the crystal's structure and ground state.", "In a wide-gap oxide of Ti, V, Nb, Ta, Mo or W, the gap in r²SCAN is typically 0 to 15% below the measured edge of absorption, by our tests.", "With spin–orbit coupling a gap in r²SCAN is usually too narrow, so it needn't be nearer the real one than the gap without."], "structure": {"cell": {"a": 8.413, "c": 5.159}, "sites": [["Pb", "3e", 0.4042, 0, 0], ["Zn", "3f", 0.7481, 0, 0.5], ["W", "1a", 0, 0, 0], ["P", "2d", "1/3", "2/3", 0.5523], ["O", "2d", "1/3", "2/3", 0.2574], ["O", "6g", 0.0901, 0.2145, 0.2143], ["O", "6g", 0.1963, 0.7207, 0.6683]], "relaxed_in": "r²SCAN", "starting_structure": "a measured one from the Crystallography Open Database"}, "values": {"mean_charges_e": {"Pb": 1.51, "Zn": 1.39, "W": 3.16, "P": 3.85, "O": -1.4}, "charges_of_unlike_sites_e": {"O1": -1.55, "O2": -1.22, "O3": -1.52}, "mean_basin_volumes_Å3": {"Pb": 22.5, "Zn": 10.1, "W": 8.6, "P": 2.9, "O": 14.6}}, "ground_state": {"method": "r²SCAN", "program": "our DFT code", "energy_above_hull_meV_per_atom": 0, "magnetic_order": "none"}, "run_times": {"this_property": ["Our DFT code, r²SCAN single point with Bader charges (23 atoms, 175 k-points): 45 s on 4 vCPUs (AMD EPYC)."]}}